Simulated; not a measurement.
{"title": "Diffusion of Sb through Ta, by vacancies", "series": ["Guests in Ta, on the host's site", "Sb in elemental metals, on the host's site"], "method": "Plane-wave PAW DFT in our DFT code, in a neutral periodic cell of the ideal crystal, of fixed size, at 0 K, with no zero-point energy or spin–orbit coupling. The learned potential PET-OMat-S 1.0 proposed starting structures, and gives none of the values. r²SCAN relaxed them with quicker settings: a 2×2×2 k-mesh, a smearing of 0.2 eV, coarser grids, larger cores for a host's late metals, and plane waves that fade out around 390 eV. r²SCAN's energies are single points at those structures, on a 5×5×5 mesh (interpolated from a coarser one) with that cutoff at 390 eV and a search for lower electronic and magnetic states, and are extrapolated from a smearing of 0.1 eV to none. PBEsol, RPBE and optB86b-vdW gave single points on the coarse mesh, with spin only where r²SCAN has moments and with those structures stretched to each one's own lattice, and take r²SCAN's correction for the mesh. Tantalum has 13 valence electrons.", "search": "The potential found 3 forms and tried 20 paths between them. r²SCAN then made 4 relaxations, screened the saddles that could matter by single points, and made 3 climbing-image elastic bands, from bent starts. No saddle's vibrations were calculated. The search allows one vacancy, within 5.2 Å of the guest, and at most one host atom on a wrong site, so it leaves out clusters of vacancies. This is diffusion through the perfect lattice, while in a real film grain boundaries are often much faster.", "definitions": "The migration barrier is the highest saddle of the lowest path found on which the guest can travel without end, over the defect's lowest form. The pair has to travel as a whole, so the vacancy must also get round the guest, or leave it and come back. A binding energy is positive where the two attract. The activation energies are the highest saddle over the lone guest on its site, with and without the cost of making the vacancy, and hold at low temperature while few guests are paired. But where a vacancy costs less than the binding energy, most guests on these sites are paired in equilibrium, so the one with equilibrium vacancies counts from the pair, and equals the migration barrier. Clusters aren't allowed for. A guest that prefers another sort of site has to pay that difference too. A removed host atom joins the host. A relaxation volume is by how much the defect would swell a free crystal, and directions are on the conventional cell's three axes.", "known_errors": "Against measurements, the main method's activation energies were 7% off on average (0.23 eV, and at worst 32% too low, for Pt in Pt) for self-diffusion in 9 metals, and 6% off on average (0.22 eV, and at worst 17% too high, for Al in Zr) for 14 solutes in Ni, W, Ti and Zr. Differences between guests in one host were off by 0.28 eV, which is 74% of their mean size, and 10 of the 11 over 0.3 eV had the right sign. That misses our mark for the differences. The barrier wasn't checked apart from the other terms. In tests, a final mesh 1.6 times as dense moved 9 barriers by 0.01 eV on average (0.4% of their size, and 0.03 eV at most), and 21 vacancies' formation energies by 0.03 eV on average (1.4% of their size, and 0.13 eV at most). Cells of twice the size moved 14 barriers by 0.09 eV on average (3.0% of their size, and 0.39 eV at most), and 12 vacancies' formation energies by 0.07 eV on average (2.3% of their size, and 0.29 eV at most). VASP in our DFT code's place moved 7 barriers by 0.01 eV on average (0.3% of their size, and 0.02 eV at most), and 4 vacancies' formation energies by 0.01 eV on average (0.3% of their size, and 0.02 eV at most). The search can miss a lower path or form. Of 53 routes that a test searched again, twice as hard and with other potentials, 4 ended with a saddle or a resting form over 0.1 eV lower, and 2 with one that much higher, by up to 23% of the barrier. Binding energies are less sure in proportion. The denser mesh moved 7 of them by 0.03 eV on average (9% of their size, and 0.06 eV at most), and the larger cells moved 10 by 0.04 eV (10%, and 0.14 eV at most).", "host": {"name": "Ta", "structure": "body-centred cubic", "space_group": "Im-3m (229)", "r²SCAN lattice constants, Å": [3.305, 3.305, 3.305], "r²SCAN bulk modulus, GPa": 201, "supercell": "108 sites, at least 14.02 Å from their images"}, "values": {"migration barrier, eV": {"r²SCAN": 1.02, "PBEsol": 1.08, "RPBE": 0.96, "optB86b-vdW": 1.07}, "vacancy's formation energy, eV": {"r²SCAN": 3.17, "PBEsol": 3.27, "RPBE": 2.95, "optB86b-vdW": 3.19}, "activation energy with equilibrium vacancies, eV": {"r²SCAN": 3.72, "PBEsol": 3.78, "RPBE": 3.43, "optB86b-vdW": 3.7}, "binding energy of the lowest pair, eV": {"r²SCAN": 0.47, "PBEsol": 0.57, "RPBE": 0.48, "optB86b-vdW": 0.56}, "activation energy at a fixed concentration of vacancies, eV": {"r²SCAN": 0.56, "PBEsol": 0.51, "RPBE": 0.48, "optB86b-vdW": 0.51}, "r²SCAN binding energy of a pair 4.67 Å apart, partly with the quicker settings, eV": -0.03, "the path's highest hop that moves the guest": {"in which": "the guest moves 2.6 Å", "its top over the lowest pair, eV": {"r²SCAN": 0.66, "PBEsol": 0.54, "RPBE": 0.48, "optB86b-vdW": 0.51}}, "directions": "That barrier is for travel in all three dimensions.", "agreement": "r²SCAN, PBEsol, RPBE and optB86b-vdW put the migration barrier from 0.96 to 1.08 eV, a spread of 12% of r²SCAN's value."}, "rates": {"about": "Each is log₁₀ of a rate in s⁻¹, as ν exp(−E/kT) with that functional's energy. ν is 2 THz, the frequency in a sine-shaped well of the limiting hop's r²SCAN height, length and mass. That leaves out the entropy and the number of equivalent hops, which can add two or more decades, and an error of 0.1 eV is 0.75 decades at 400 °C.", "one pair's passages over the highest saddle": {"100 °C": {"r²SCAN": -1.5, "PBEsol": -2.2, "RPBE": -0.7, "optB86b-vdW": -2.1}, "400 °C": {"r²SCAN": 4.6, "PBEsol": 4.2, "RPBE": 5.1, "optB86b-vdW": 4.3}, "800 °C": {"r²SCAN": 7.5, "PBEsol": 7.2, "RPBE": 7.8, "optB86b-vdW": 7.3}}, "one guest atom's, with equilibrium vacancies": {"100 °C": {"r²SCAN": -38.0, "PBEsol": -38.8, "RPBE": -34.0, "optB86b-vdW": -37.6}, "400 °C": {"r²SCAN": -15.6, "PBEsol": -16.0, "RPBE": -13.4, "optB86b-vdW": -15.4}, "800 °C": {"r²SCAN": -5.2, "PBEsol": -5.5, "RPBE": -3.8, "optB86b-vdW": -5.1}}}, "the lowest form, in r²SCAN": {"form": "The guest is on a site of Ta, 0.13 Å from its centre. Empty site: Ta (2.7 Å from the guest).", "guest's nearest atoms' distances, Å": {"Ta": [2.92, 2.92, 2.92, 2.94, 2.94, 2.95, 3.03, 3.17, 3.18, 3.18, 3.39, 3.4, 3.4]}, "guest's Bader charge, e": -0.99, "guest's Bader volume, Å³": 24.9, "guest's moment, μB": 0.0, "relaxation volume, Å³": -4.9, "atoms around the guest (x y z from it, Å)": "Ta -1.83 1.61 -1.61; Ta 1.60 -1.84 -1.61; Ta 1.60 1.61 1.84; Ta -1.73 -1.75 -1.61; Ta -1.74 1.61 1.75; Ta 1.61 -1.74 1.74; Ta -1.74 -1.75 1.75; Ta 3.17 0.00 0.00; Ta 0.00 3.18 0.01; Ta 0.00 -0.01 -3.18; Ta -3.38 -0.08 0.09; Ta -0.08 -0.08 3.40; Ta -0.08 -3.40 0.08"}, "the highest saddle, in r²SCAN": {"on a hop in which": "an atom of Ta moves 2.64 Å", "that atom's nearest atoms' distances, Å": {"Ta": [2.77, 2.77, 2.78, 2.83, 2.83, 3.37, 3.43, 3.44, 3.5, 3.5, 3.52], "Sb": [2.88]}, "guest's nearest atoms' distances, Å": {"Ta": [2.88, 2.89, 2.89, 2.89, 2.9, 2.92, 2.99, 2.99, 3.19, 3.24, 3.24, 3.31, 3.31]}, "guest's Bader charge, e": -1.08, "guest's Bader volume, Å³": 23.6, "guest's moment, μB": 0.0, "relaxation volume, Å³": -4.7, "atoms around the guest (x y z from it, Å)": "Ta 2.61 0.85 0.85; Ta -1.64 1.69 1.69; Ta -1.58 1.73 -1.70; Ta -1.58 -1.70 1.73; Ta -1.60 -1.72 -1.71; Ta 1.87 -1.58 -1.58; Ta 1.79 1.65 -1.74; Ta 1.79 -1.74 1.65; Ta -3.19 -0.01 -0.01; Ta 0.18 3.23 0.05; Ta 0.18 0.05 3.23; Ta 0.09 -3.31 -0.02; Ta 0.09 -0.02 -3.31"}, "path": {"about": "Energies here are r²SCAN's with the quicker settings, over form A, which is the lowest with the final ones. These hops can be repeated without end, and each round advances the guest by 1.65 Å along [0 0 1] on average.", "forms": {"A": {"energy, eV": 0.0, "form": "The guest is on a site of Ta, 0.13 Å from its centre. Empty site: Ta (2.7 Å from the guest)."}, "B": {"energy, eV": 0.11, "form": "The guest is on a site of Ta, 0.07 Å from its centre. Empty site: Ta (3.4 Å from the guest)."}}, "hops": [{"from": "A", "to": "B", "in which": "an atom of Ta moves 2.64 Å", "top, eV": 1.05}, {"from": "B", "to": "A", "in which": "an atom of Ta moves 2.64 Å", "top, eV": 1.05}, {"from": "A", "to": "A", "in which": "the guest moves 2.6 Å", "top, eV": 0.68}]}, "run_times": ["r²SCAN relaxation of the perfect supercell, in our DFT code (108 atoms): 93 s on 16 vCPUs (AMD EPYC).", "r²SCAN single points at the full cutoff, on the fine mesh with a search for lower electronic states, and on the coarse mesh, in our DFT code, 2 runs (107 to 108 atoms): 811 to 995 s each on 16 vCPUs (AMD EPYC).", "single points in PBEsol, RPBE, optB86b-vdW, in our DFT code, 2 runs (107 to 108 atoms): 147 to 170 s each on 8 vCPUs (AMD EPYC).", "relaxations of a reference crystal or molecule in each functional, in our DFT code, 4 runs (1 to 6 atoms): 5 to 56 s each on 8 vCPUs (AMD EPYC).", "a search for forms and paths with the learned potential PET-OMat-S 1.0, which only proposes structures (107 atoms): 107 s on 8 vCPUs (Intel Xeon).", "a stretch of the search for the lowest path, which is many r²SCAN relaxations and elastic bands, in our DFT code (107 atoms): 58 s on one H100.", "r²SCAN single points at the full cutoff, on the fine mesh with a search for lower electronic states, and on the coarse mesh, in our DFT code, 5 runs (107 to 108 atoms): 40 to 50 s each on one H100.", "single points in PBEsol, RPBE, optB86b-vdW, in our DFT code, 2 runs (107 to 108 atoms): 12 to 24 s each on one H100.", "a search for single sites' forms with the learned potential PET-OMat-S 1.0, which only proposes structures, 2 runs (107 to 108 atoms): 59 to 107 s each on 4 vCPUs (AMD EPYC).", "r²SCAN relaxations of one site, in our DFT code, 2 runs (107 to 108 atoms): 90 to 189 s each on 8 vCPUs (AMD EPYC, Intel Xeon 6975P-C)."]}